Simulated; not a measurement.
{"formula": "TiSnO4", "space_group": "I-4m2", "property": "band gap", "method": {"name": "HSE06, without phonons or spin–orbit coupling, but for the values that name the coupling", "program": "dft", "known_error": "In our tests on 25 oxides of early transition metals to which it gave 2 to 4 eV, HSE06 missed the measured gap, mostly an edge of absorption, by 0.4 eV on average, and was usually too wide."}, "notes": ["HSE06's band edges were sought on its k-mesh, at points where the ground state's bands lie at or near their edges, and where its own levels pointed to a narrower gap. So a place that symmetry doesn't fix is usually taken from those bands, and is only rough.", "The change that spin–orbit coupling makes to the gap is from HSE06 made self-consistent with it.", "Coordinates of k are in the reciprocal axes of the conventional cell."], "structure": {"cell": {"a": 3.853, "c": 10.197}, "sites": [["Ti", "2a", 0, 0, 0], ["Sn", "2c", 0, 0.5, 0.25], ["O", "4e", 0, 0, 0.1954], ["O", "4f", 0, 0.5, 0.0424]], "relaxed_in": "r²SCAN", "starting_structure": "a calculated one from the Alexandria database"}, "values": {"band_gap_eV": 3.96, "gap_type": "indirect", "valence_top_at": "near k = (0.57, 0.43, 0)", "conduction_bottom_at": "Γ", "least_direct_gap_eV": 4.32, "least_direct_gap_at": "zone-boundary point k = (0, 0, 1)", "band_gap_with_spin_orbit_eV": 3.95, "least_direct_gap_with_spin_orbit_eV": 4.32}, "ground_state": {"method": "r²SCAN", "program": "dft", "energy_above_hull_meV_per_atom": 82, "band_gap_eV": 2.77, "band_gap_with_spin_orbit_eV": 2.77, "magnetic_order": "none"}, "notes_on_the_results": {"notes": ["The remaining notes are on the crystal's structure and ground state.", "Another structure of this formula, one from the Materials Project in space group Cmmm, lies 56 meV per atom below the crystal."]}, "run_times": {"this_property": ["HSE06 single point with band energies, 2 runs (6 atoms): 8 s (75 k-points, bands at 2 k-points) and 9 s (147 k-points, bands at 9 k-points) on 16 vCPUs (AMD EPYC).", "HSE06+SOC single point with band energies (6 atoms, 75 k-points, bands at 2 k-points): 46 s on 16 vCPUs (AMD EPYC).", "Together these used 17 vCPU-minutes."]}}